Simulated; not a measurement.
{"series": "Loss of X from ReX4 as a radical, in the gas", "what_changes": "the ligand X", "about": "These values are gathered from the members' own records, and the series may have further members that aren't given here. A pair of members is compared in the methods that have both. The methods disagree on it if two put it in opposite orders, each by more than any stated margin, and it's otherwise too close to tell if one is within that margin. Signs are counted likewise. A percentage is null where the mean size is within the margin. Agreement between methods doesn't show that they're right.", "quantities": [{"quantity": "the reaction's enthalpy at 298 K, in kJ/mol", "methods_and_checks": ["Single points, in Gaussian bases, on PBE0-D3(BJ) structures, with shared vibrational and spin–orbit terms. CCSD(T) is in a triple-zeta basis, with MP2's correction to quadruple zeta. A member may never have been made. The check that follows covers only the members that are marked as within it. On 30 measured transition metals' bond enthalpies (nearly all to F, Cl or methyl, and none of them to Zr or Hf), ωB97M-V is off by a mean of 18 kJ/mol (4.8%), and passes the marks that were set beforehand."], "members": [{"member": "ReF4 (X = F)", "note": "It's within the check.", "ωB97M-V": 448.0, "PBE0-D3(BJ)": 456.9, "r²SCAN-D4": 476.9, "ωB97M(2)": 450.2, "CCSD(T)": 448.0}, {"member": "ReCl4 (X = Cl)", "note": "It's within the check. In ωB97M-V the doublet of ReCl4 is only 18 kJ/mol higher, which is too little to be sure of its spin. In ωB97M-V the triplet of ReCl3 is only 16 kJ/mol higher, which is too little to be sure of its spin.", "ωB97M-V": 306.1, "PBE0-D3(BJ)": 313.9, "r²SCAN-D4": 331.6, "ωB97M(2)": 315.7, "CCSD(T)": 298.6}, {"member": "ReBr4 (X = Br)", "note": "It's within the check. In ωB97M-V the doublet of ReBr4 is only 20 kJ/mol higher, which is too little to be sure of its spin.", "ωB97M-V": 238.4, "PBE0-D3(BJ)": 259.4, "r²SCAN-D4": 276.4, "ωB97M(2)": 266.0, "CCSD(T)": 249.7}, {"member": "ReI4 (X = I)", "note": "It's within the check. In ωB97M-V the doublet of ReI4 is only 18 kJ/mol higher, which is too little to be sure of its spin.", "ωB97M-V": 177.4, "PBE0-D3(BJ)": 206.7, "r²SCAN-D4": 217.1, "ωB97M(2)": 218.8, "CCSD(T)": 200.8}], "agreement": {"margin": 4.0, "all methods": {"on_each_member's_sign": {"agree": 4, "disagree": 0}, "on_each_pair's_order": {"agree": 6, "disagree": 0}}, "PBE0-D3(BJ) against ωB97M-V": {"on_each_member's_sign": {"agree": 4, "disagree": 0}, "on_each_pair's_order": {"agree": 6, "disagree": 0}, "mean_difference": 16.7, "mean_absolute_difference_as_percent_of_the_mean_size": 5.7, "mean_absolute_difference_in_changes_between_members_as_percent_of_their_mean_size": 8.7}, "r²SCAN-D4 against ωB97M-V": {"on_each_member's_sign": {"agree": 4, "disagree": 0}, "on_each_pair's_order": {"agree": 6, "disagree": 0}, "mean_difference": 33.0, "mean_absolute_difference_as_percent_of_the_mean_size": 11.3, "mean_absolute_difference_in_changes_between_members_as_percent_of_their_mean_size": 5.9}, "ωB97M(2) against ωB97M-V": {"on_each_member's_sign": {"agree": 4, "disagree": 0}, "on_each_pair's_order": {"agree": 6, "disagree": 0}, "mean_difference": 20.2, "mean_absolute_difference_as_percent_of_the_mean_size": 6.9, "mean_absolute_difference_in_changes_between_members_as_percent_of_their_mean_size": 15.4}, "CCSD(T) against ωB97M-V": {"on_each_member's_sign": {"agree": 4, "disagree": 0}, "on_each_pair's_order": {"agree": 6, "disagree": 0}, "mean_difference": 6.8, "mean_absolute_difference_as_percent_of_the_mean_size": 3.6, "mean_absolute_difference_in_changes_between_members_as_percent_of_their_mean_size": 11.8}}}, {"quantity": "the length of the bond that breaks, in Å", "methods_and_checks": ["Relaxed in PBE0-D3(BJ), in the DFT code. On 33 measured gas-phase bond lengths, PBE0-D3(BJ) is off by a mean of 0.009 Å (0.5%), and passes the marks that were set beforehand."], "members": [{"member": "ReF4 (X = F)", "PBE0-D3(BJ)": 1.85}, {"member": "ReCl4 (X = Cl)", "PBE0-D3(BJ)": 2.229}, {"member": "ReBr4 (X = Br)", "PBE0-D3(BJ)": 2.37}, {"member": "ReI4 (X = I)", "PBE0-D3(BJ)": 2.559}]}]}